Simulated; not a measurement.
{"step": "cyclo[C(CHC)CHCHCHCHCH]* + O* → cyclo[C(CHC)CHCCHCHCH]* + OH*", "face": "Ru(0001)", "about": "Part of a network of reactions for the thermal atomic layer deposition of Ru on itself. The slab was cut from the crystal at rev-vdW-DF2's lattice (a = 2.711, c = 4.276 Å), and is 6.4 Å thick, with its lowest 50% of atoms held. In rev-vdW-DF2's tests of this slab with Cl, CO and an adatom, a finer k-mesh than the energies' moved an energy of adsorption by up to 0.01 eV (0.5%), a wider cell (where the site was the same) by 0.01 eV (0.6%), and more held layers by 0.07 eV (3.3%), where the percentages are of those energies' mean size.", "method": "Plane-wave PAW DFT in our DFT code. rev-vdW-DF2 made the structures and vibrations, from starts that learned potentials proposed, and r²SCAN+rVV10, optB88-vdW and RPBE are single points on those structures. optB88-vdW is close kin to rev-vdW-DF2, so their agreement shows little, and RPBE has no dispersion, so it binds large fragments too weakly. A star marks what is adsorbed. Each fragment is alone in its cell on a clean face, where a film that grows is crowded and rough. Energies are electronic, with no zero-point energy unless they say so. The slab is Ru64, with its lowest 32 atoms held, in a cell of 1.02 nm² by 22.5 Å, with a dipole correction. Its k-mesh is 2×2 shifted for structures and 3×3 shifted for energies, which are extrapolated from a Gaussian smearing of 0.2 eV. Each energy had a search for lower electronic states. rev-vdW-DF2's also tested for a magnet, and the other methods have spin only where it found one. Wavenumbers are with the slab held still, so by the reduced mass the stretch of a bond to one of its atoms is too low, by up to about half where that atom is much the lighter. Reactants and products are each at their lowest found, and apart, from runs that aren't among those timed here. Atoms count as bonded within 1.22 times the sum of their covalent radii plus 0.1 Å, and hollows of different stacking aren't told apart.", "search": "The learned potential PET-MAD began 18 scans and 40 guesses with the bonds half made, and refined the lowest, which it also tried at 24 other places. Another learned potential climbed from 32 copies of the lowest tops. DFT tried 2 of the lowest paths, and a lower one may exist. Moves between sites and conformers are taken to be faster than the step. One calculator jumped between all these structures, which is the likely cause of any warning on its trajectory's energy.", "known_errors": ["Against 15 barriers of small molecules on Ru, Rh, Ir and NiAl, derived from measurements (three are those of functionals that match molecular beams, one of them RPBE), the mean absolute error was 0.41 eV (46% of the mean size) in rev-vdW-DF2, 0.50 (55%) in r²SCAN+rVV10, 0.35 (39%) in optB88-vdW and 0.16 (18%) in RPBE. On average rev-vdW-DF2 put the 7 from the gas 0.56 eV (77%) too low, the 5 splittings on the surface 0.29 eV (31%) too low and the 3 recombinations 0.28 eV (22%) too high. In rev-vdW-DF2, 29 differences between them of over 0.2 eV (0.87 on average) were 58% off, and 86% had the right sign. So rev-vdW-DF2 missed our pass mark (0.2 eV and 25%, with differences under 50% off and 85% right in sign). RPBE met it. Trends between faces are barely tested. No measured case had a halogen, a precursor or a large ligand, or was on Mo or a silicide.", "A random 162 steps were searched again on PET-MAD alone, about three times as hard and from another seed. In rev-vdW-DF2 its top was over 0.1 eV lower (about 14% of a typical barrier) in 24, and that much higher in 11. Only 10 of the lower ones were converged saddles that lead to the products, and those were at most 0.5 eV lower.", "As a test of the program alone, VASP made r²SCAN+rVV10 single points on the same structures for 1099 steps of smaller fragments without spin. Its barriers differed from our DFT code's by a mean 0.004 eV (0.6% of their mean size), and by at most 0.03."], "outcome": "The top is a saddle that was converged on DFT's forces, with a negative curvature along its mode. DFT relaxations from its two sides gave the structures before and after it. Those could stop at 0.05 eV/Å, so either may be a shelf and no true minimum.", "top_above_the_reactants_eV": {"rev-vdW-DF2": 1.78, "r²SCAN+rVV10": 1.88, "optB88-vdW": 1.85, "RPBE": 1.86, "range": "0.10 eV, 5% of their mean size (0.10 eV without RPBE)"}, "reaction_energy_eV": {"rev-vdW-DF2": 1.03, "r²SCAN+rVV10": 1.09, "optB88-vdW": 1.08, "RPBE": 1.04, "range": "0.06 eV, 6% of their mean size (0.06 eV without RPBE)", "signs": "agree"}, "rates": {"about": "By transition-state theory, at kT/h over the highest in free energy of the top and the two sides, with no tunnelling, diffusion or count of equivalent paths. Where two fragments meet, a constant is per site, and is to be multiplied by both coverages. The adsorbate's atoms vibrate harmonically on a rigid slab, with imaginary modes and those under 50 cm⁻¹ raised to that, which understates the entropy of what is loosely bound.", "°C": [200, 300, 400], "forward": {"rev-vdW-DF2_zero_point_change_to_the_top_eV": -0.17, "rev-vdW-DF2_prefactor_over_the_top_at_300_°C_per_s": "6.6e+12", "log10_rate_constant_per_s": {"rev-vdW-DF2": [-4.4, -1.3, 0.8], "r²SCAN+rVV10": [-5.5, -2.2, 0.1], "optB88-vdW": [-5.2, -2.0, 0.3], "RPBE": [-5.2, -2.0, 0.2], "range": [1.1, 0.9, 0.7], "range_without_RPBE": [1.1, 0.9, 0.7]}}, "backward": {"rev-vdW-DF2_zero_point_change_to_the_top_eV": -0.1, "rev-vdW-DF2_prefactor_over_the_top_at_300_°C_per_s": "3.7e+12", "log10_rate_constant_per_s": {"rev-vdW-DF2": [5.7, 6.9, 7.7], "r²SCAN+rVV10": [5.3, 6.5, 7.4], "optB88-vdW": [5.4, 6.7, 7.6], "RPBE": [5.0, 6.3, 7.2], "range": [0.7, 0.6, 0.5], "range_without_RPBE": [0.4, 0.4, 0.3]}}}, "in_rev-vdW-DF2": {"apart": {"cyclo[C(CHC)CHCHCHCHCH]*": "C to 3 Ru; C to 1 Ru (×7)", "O*": "O to 3 Ru", "cyclo[C(CHC)CHCCHCHCH]*": "C to 3 Ru (×2); C to 1 Ru (×5)", "OH*": "O to 3 Ru"}, "along_the_path": {"before": {"eV_against_the_top_on_the_structures_mesh": -1.69, "parting_C7–H8_Å": 1.09, "forming_H8–O15_Å": 2.61, "bonded": "C to 3 Ru; C to 1 Ru (×6); O to 3 Ru"}, "top": {"eV_against_the_top_on_the_structures_mesh": 0.0, "parting_C7–H8_Å": 1.56, "forming_H8–O15_Å": 1.18, "bonded": "C to 3 Ru; C to 1 Ru (×5); C to 2 Ru; O to 3 Ru"}, "after": {"eV_against_the_top_on_the_structures_mesh": -0.62, "parting_C7–H8_Å": 3.92, "forming_H8–O15_Å": 0.97, "bonded": "C to 3 Ru (×2); C to 1 Ru (×5); O to 3 Ru"}}, "at_the_top": {"bonds_to_the_slab_Å": {"C1–Ru(s)": [2.02, 2.03, 2.09], "C2–Ru(s)": [2.17], "C4–Ru(s)": [2.47], "C5–Ru(s)": [2.12], "C7–Ru(s)": [2.28, 2.29], "C9–Ru(s)": [2.17], "C13–Ru(s)": [2.24], "O15–Ru(s)": [2.07, 2.1, 2.27]}, "own_bonds_Å": {"C1–C2": 1.45, "C2–C4": 1.47, "C4–C5": 1.44, "C5–C7": 1.46, "C7–C9": 1.46, "C9–C11": 1.44, "C4–C13": 1.47, "C11–C13": 1.43, "H8–O15": 1.18}, "bader_charge_e": -1.68, "bader_charges_e": {"C1": -0.51, "C2": -0.1, "C4": -0.05, "C5": -0.12, "C7": -0.34, "C9": -0.11, "C11": -0.08, "C13": -0.11, "O15": -0.98}, "work_function_eV": {"clean": 5.3, "with_it": 4.44}, "d_band_centre_of_the_bonded_atoms_when_clean_eV": -1.46, "largest_move_of_a_slab_atom_Å": 0.13, "wavenumbers_cm-1": "1262i 128 161 200 240 280 328 349 382 414 424 453 470 489 512 522 577 609 643 732 746 756 784 826 858 920 935 979 1103 1110 1116 1127 1209 1235 1278 1299 1323 1368 1384 1404 3026 3038 3046 3051 3065", "structure_Å": "C1 0.00 0.00 1.28; C2 -0.16 1.19 2.09; H3 0.66 1.54 2.74; C4 -1.43 1.92 2.12; C5 -2.71 1.25 2.10; H6 -2.74 0.20 2.40; C7 -3.93 2.00 1.84; H8 -4.94 0.81 1.92; C9 -3.92 3.44 2.12; H10 -4.80 3.90 2.57; C11 -2.65 4.09 2.29; H12 -2.64 5.13 2.65; C13 -1.41 3.39 2.23; H14 -0.52 3.85 2.66; O15 -5.31 -0.20 1.46; Ru(s) -1.37 -0.83 0.06; Ru(s) 1.46 -0.79 0.12; Ru(s) 0.07 1.63 -0.01; Ru(s) -2.65 1.56 0.00; Ru(s) -5.37 1.63 0.11; Ru(s) -4.02 3.96 0.02; Ru(s) -1.30 3.96 0.07; Ru(s) -6.78 -0.79 0.08; Ru(s) -3.96 -0.85 0.03"}}, "run_times": ["a search for a fragment's poses with the learned potential PET-MAD (78 atoms): 481 s on 16 vCPUs (AMD EPYC).", "a search for a step's saddles with the learned potential PET-MAD (79 atoms): 1,059 s on 16 vCPUs (AMD EPYC).", "rev-vdW-DF2 search for a saddle and its ends in our DFT code, with the learned potential PET-MAD choosing the steps (79 atoms): 664 s on 16 vCPUs (AMD EPYC).", "rev-vdW-DF2 relaxation of a slab in our DFT code (64 atoms): 29 s on 16 vCPUs (AMD EPYC).", "rev-vdW-DF2 single point on a slab in our DFT code, with a search for lower electronic states, 3 runs (64 to 79 atoms): 16 to 360 s each on 16 vCPUs (AMD EPYC).", "r²SCAN+rVV10 single point on a slab in our DFT code, with a search for lower electronic states, 2 runs (64 to 79 atoms): 130 to 182 s each on 16 vCPUs (AMD EPYC).", "optB88-vdW single point on a slab in our DFT code, with a search for lower electronic states, 2 runs (64 to 79 atoms): 32 to 69 s each on 16 vCPUs (AMD EPYC).", "RPBE single point on a slab in our DFT code, with a search for lower electronic states, 2 runs (64 to 79 atoms): 24 to 51 s each on 16 vCPUs (AMD EPYC).", "searches for saddles and their ends with a learned potential, and not DFT (79 atoms): 10 s on one shared H100.", "rev-vdW-DF2 force constants of an adsorbate by finite differences in our DFT code, 3 runs (79 atoms): 493 to 587 s each on 16 vCPUs (AMD EPYC)."]}